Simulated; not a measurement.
{"formula": "GaTi8N4", "space_group": "I4/m", "property": "surface energy and work function", "of": {"face": "(1 1 0)", "terminations": ["Ga, with Ti at 0.28 Å beneath it as cut", "Ti, with N at 0.94 Å, Ti at 1.91 Å and Ti at 2.14 Å beneath it as cut"]}, "method": {"name": "r²SCAN on a slab", "program": "dft", "known_error": "In our r²SCAN tests, work functions were 0.2 eV too low on average and up to 0.7 (37 faces of 16 crystals), and five elements' mean surface energies within 21% of measurement; compounds' are untested."}, "notes": ["The surface stress is rough: in our test on one face of a metal, it went from 0.8 to 1.9 N/m with the mesh and the thickness.", "The cut breaks 36.1 Ti–Ti (2.91 to 3.44 Å), 18.1 Ga–Ti (2.87 Å) and 9.0 Ti–N (2.07 Å) bonds per nm², for the two new faces together.", "The slab's two sides differ, so its energy and stress are their means, and any pair of numbers is in the order of the terminations.", "The slab is bare and stoichiometric. A learned potential (PET-OMat) chose its cut and starting positions, from which r²SCAN relaxed it, with its middle held. A reconstruction may have been missed, and no other thickness was tried."], "values": {"mean_surface_energy_J_per_m2": 2.21, "work_function_eV": [3.99, 3.34], "mean_tensile_surface_stress_averaged_over_directions_N_per_m": 1.7, "outer_atoms_move_out_from_slab_middle_A": [{"Ga": -0.36}, {"Ti": -0.29}]}, "structure": {"cell": {"a": 10.366, "c": 3.021}, "sites": [["Ga", "2a", 0, 0, 0], ["Ti", "8h", 0.0415, 0.3394, 0], ["Ti", "8h", 0.3161, 0.3537, 0], ["N", "8h", 0.1538, 0.6802, 0]], "relaxed_in": "r²SCAN", "starting_structure": "a calculated one from the Alexandria database", "slab": {"atoms": 26, "thickness_A": 14.7, "surface_cell": {"a": 3.02, "b": 7.48, "gamma": 101.6}}}, "ground_state": {"method": "r²SCAN", "program": "dft", "energy_above_hull_meV_per_atom": 49, "magnetic_order": "none"}, "notes_on_the_results": {"notes": ["Another cut of this face gives 2.14 J/m².", "The remaining notes are on the crystal's structure and ground state.", "The crystal's relaxation began in space group C2/m with 13 atoms in the primitive cell, and ended within 0.03 Å of the higher symmetry of space group I4/m."]}, "run_times": {"this_property": ["The learned potential PET-OMat, first guess at the structure, which DFT may not use (13 atoms): 8 s on 4 vCPUs (AMD EPYC).", "The learned potential PET-OMat, screening and relaxations of candidate slabs, 3 runs (at most 112 atoms): from 36 s (1 face) to 2.7 min (14 faces) on 16 vCPUs, summing to 4.9 min.", "r²SCAN relaxation in a fixed cell, 4 runs (cell with vacuum): from 74 s (26 atoms, 60 k-points, 6 steps) to 1.9 min (52 atoms, 36 k-points, 7 steps) on 16 vCPUs (AMD EPYC), summing to 6.0 min.", "r²SCAN single point, 8 runs: from 36 s (13 atoms, 1,296 k-points) to 2.3 min (91 atoms, 36 k-points, cell with vacuum) on 16 vCPUs (AMD EPYC), summing to 10 min.", "Together these used 5.7 vCPU-hours.", "These runs were for 4 cuts of its faces together."]}}